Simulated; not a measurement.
{"formula": "Sn3(PO4)2", "space_group": "P2_1/c", "property": "surface energy and band edges", "of": {"face": "(1 0 -2)", "termination": "O, with O at 0.30 Å and 2 Sn at 0.73 Å beneath it as cut"}, "method": {"name": "r²SCAN on a slab, with HSE06 for the band edges that are marked so", "program": "dft", "known_error": "In our tests on ten faces, ionisation energies were on average 0.4 eV off in HSE06 and 0.8 in r²SCAN, and up to 1.1 and 1.7 too low (MgO), and seven faces' affinities 0.3 and 0.4 eV off on average, and up to 0.9 and 1.2; the surface energy is untested."}, "notes": ["The cut breaks 3.0 Sn–O (2.23 Å) bonds per nm², for the two new faces together.", "The slab is bare and stoichiometric. A learned potential (PET-OMat) chose its cut and starting positions, from which r²SCAN relaxed it, with its middle held. A reconstruction may have been missed.", "The values leave out spin–orbit coupling.", "The remaining notes are on the crystal's structure and ground state.", "The gap in r²SCAN is typically 20 to 30% too narrow, by our tests."], "structure": {"cell": {"a": 11.161, "b": 4.864, "c": 16.607, "beta": 93.48}, "sites": [["Sn", "4e", 0.0242, 0.2188, 0.3654], ["Sn", "4e", 0.3021, 0.7535, 0.7849], ["Sn", "4e", 0.3563, 0.1278, 0.5368], ["P", "4e", 0.1493, 0.694, 0.4753], ["P", "4e", 0.4775, 0.2197, 0.8515], ["O", "4e", 0.0529, 0.6722, 0.9178], ["O", "4e", 0.1241, 0.7353, 0.5644], ["O", "4e", 0.1505, 0.1165, 0.9542], ["O", "4e", 0.2751, 0.6872, 0.9623], ["O", "4e", 0.3713, 0.1473, 0.3031], ["O", "4e", 0.4, 0.7053, 0.179], ["O", "4e", 0.4556, 0.5917, 0.3513], ["O", "4e", 0.4858, 0.1703, 0.4403]], "relaxed_in": "r²SCAN", "starting_structure": "a measured one from the Crystallography Open Database", "slab": {"atoms": 156, "thickness_A": 20.6, "surface_cell": {"a": 4.86, "b": 27.0, "gamma": 90.0}}}, "values": {"surface_energy_J_per_m2": 0.18, "ionisation_energy_eV": 6.35, "electron_affinity_eV": 2.59, "ionisation_energy_hse06_eV": 6.7, "electron_affinity_hse06_eV": 2.34, "gap_at_face_eV": 3.75, "tensile_surface_stress_averaged_over_directions_N_per_m": 0.0, "outer_atoms_move_out_from_slab_middle_A": {"O": 0.1}}, "ground_state": {"method": "r²SCAN", "program": "dft", "energy_above_hull_meV_per_atom": 0, "magnetic_order": "none"}, "notes_on_the_results": {"notes": ["The remaining notes are on the crystal's structure and ground state.", "An estimate puts this formula's other structure higher. It rests on a stored DFT result in the DFT code's r²SCAN+rVV10, shifted by a fit to the scale of the DFT code's r²SCAN. Only the shift depends on a structure that a learned potential relaxed."]}, "run_times": {"this_property": ["The learned potential PET-OMat, first guess at the structure, which DFT may not use (52 atoms): 20 s on 4 vCPUs (AMD EPYC).", "The learned potential PET-OMat, screening and relaxations of candidate slabs, 4 runs: from 3.9 min (at most 128 atoms, 1 face) to 15 min (at most 200 atoms, 5 faces) on 16 vCPUs (AMD EPYC), summing to 40 min.", "r²SCAN relaxation in a fixed cell, 5 runs (cell with vacuum): from 34 s (52 atoms, 8 k-points, 7 steps) to 2.1 min (104 atoms, 8 k-points, 9 steps) on 16 vCPUs (AMD EPYC), summing to 7.7 min.", "r²SCAN single point, 10 runs: from 12 s (52 atoms, 20 k-points) to 66 s (104 atoms, 10 k-points, cell with vacuum) on 16 vCPUs (AMD EPYC), summing to 5.3 min.", "r²SCAN single point with band energies, 3 runs: from 10 s (52 atoms, 15 k-points, bands at 1 k-point) to 2.9 min (156 atoms, 5 k-points, bands at 13 k-points, cell with vacuum) on 16 vCPUs (AMD EPYC), summing to 5.5 min.", "r²SCAN single point with band energies (52 atoms, 6 k-points, bands at 1 k-point): 28 s on 4 vCPUs (AMD EPYC).", "HSE06 single point with band energies (52 atoms, 6 k-points, bands at 5 k-points): 51 s on 32 vCPUs (AMD EPYC).", "HSE06 single point, 2 runs (cell with vacuum): 2.1 min (52 atoms, 6 k-points) and 4.3 min (104 atoms, 3 k-points) on 16 vCPUs (AMD EPYC).", "Together these used 18 vCPU-hours.", "These runs were for 3 cuts of its faces together."]}}